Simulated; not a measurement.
{"material": "amorphous SiO₂/largely crystalline HfO₂ with an oxide layer of Pm", "family": "dipole layers between amorphous silica and largely crystalline hafnia", "design": {"dopant": "Pm", "codopant": null, "share": 50}, "added_cations_1e14_per_cm2": {"Pm": 7.26}, "method": "Learned potentials made this structure. NEP89 quenched the two films, and PET-MAD relaxed them, and then, with every mass set to 25 u, melted the middle of the stack at 5000 K, held it at 3200 K for 4.5 ps, cooled it to 1400 K in 9 ps and then to 100 K, and relaxed it. r²SCAN in our DFT code at 500 eV (PAW, Γ point, dipole correction) then relaxed it for up to 12 steps, towards 0.12 eV/Å. Atoms tagged 0 stayed where the potentials put them, and those tagged 2 moved as one body. The undoped stacks' and crystalline oxides' values were calculated beforehand in our DFT code, with the same PAW files. A threshold shift is the vacuum step of a blank, which is the same stack with a layer of HfO₂, less this stack's. The learned potential is poor for open 4f shells, so it melted La in place of Pm, and only the DFT relaxation tells the two apart. There Pm is trivalent, with its 4f electrons held in the core, so their levels are left out of the gap.", "check_against_measurements": "This method missed its check: for six elements, differences between mean shifts were 0.32 V off, where 0.25 was allowed and predicting no change gives 0.44. That supports a large change's direction, and not its size. The other quantities are unchecked. No measured shift was compared for Pm.", "limits": "There is no silicon channel, gate metal or fixed charge, and the layer was put at the interface by hand. The potentials have no explicit long-range electrostatics. PET-MAD's energies favour large dipoles more than r²SCAN's do, so it probably exaggerates differences between layers. The slab's free faces can set its gap. The melt's height is fixed by an assumed volume for each oxide, which the added thickness mostly repeats.", "note": "This is one small glass. Its step scatters from glass to glass by 0.6 to 1.2 V, depending on the layer, so only the mean of many is a prediction. A state's shares are as our DFT code divides it among the atoms, and another division would give other shares.", "caution": "Some of these results are doubtful; see the notes after them.", "zero_of_the_shifts": "The blank only adds HfO₂ to HfO₂, which should shift nothing, yet its vacuum step lies 0.26 ± 0.05 V from that of the stack with no layer, for an unknown cause. So the zero of these shifts is unsure by about that much, and those from the blank were mostly more negative than the measured ones.", "threshold_shift_of_all_cells_V": {"mean": -0.532, "standard_error": 0.08, "cells": 127, "mean_from_the_stack_with_no_layer": -0.267}, "r2SCAN": {"vacuum_step_hafnia_less_silica_eV": -2.568, "slab_gap_eV": 2.76, "highest_filled_state_shares": {"O": 0.94, "Si": 0.06, "Hf": 0.0, "Pm": 0.0}, "lowest_empty_state_shares": {"O": 0.39, "Si": 0.0, "Hf": 0.61, "Pm": 0.0}, "threshold_shift_V": 1.821, "largest_force_left_eV_per_angstrom": 0.107, "dopants": {"Pm": {"effective_coordination_number": 5.55, "oxygen_bond_angstrom": 2.364, "share_of_its_oxygens_on_Si": 0.62, "share_of_its_oxygens_on_Hf": 0.47}}, "Si_O_Si_bridges": 37, "oxygens_on_one_Si": 21, "O_O_bonds": 0}, "structure_from_the_learned_potentials": {"cell_angstrom": [10.5, 10.5, 29.0], "elements": "O Si Si O Si Si O O O O O O O O Si Si O Si O O Si O Si O O O O O O O O O Si Si Si Si O Si O O O O O O O O O Si Si Si O O Si O Si Si Si O O Si O Si O O O O O O O O Si O O O O Hf O Hf Hf O O Hf O O Hf O O O O O O O O O Hf O O O O Hf Hf O Hf Hf Hf O O Hf O Hf O O Hf Hf Hf O Hf O Hf Hf O Hf O O O O O O O O O O O O Hf O O Hf O O Hf Hf O O Pm O O O Pm Pm O O Pm O O Pm Pm O O Pm Pm O O O", "tags": "00111101010010011110101010000111100000111001111110000100010111100000100121211221211121122222111212121221122221222221121211111112212111122221121211111111111111111111", "positions_angstrom": [[3.792, 8.636, 7.477], [7.759, 6.128, 5.744], [8.522, 1.095, 8.436], [5.747, 6.407, 14.078], [10.288, 8.882, 8.622], [0.283, 9.024, 11.618], [2.529, 9.743, 5.548], [4.017, 5.026, 9.617], [0.84, 8.974, 7.351], [9.61, 7.421, 8.693], [9.82, 1.981, 7.88], [0.315, 0.647, 5.86], [5.353, 10.322, 12.401], [5.934, 2.507, 5.454], [5.158, 8.145, 8.218], [4.223, 2.351, 15.069], [3.726, 8.355, 14.272], [3.342, 0.798, 8.759], [4.456, 1.29, 16.334], [5.305, 6.587, 7.836], [9.715, 0.045, 16.773], [7.894, 6.068, 7.355], [3.784, 4.923, 11.207], [7.062, 10.428, 5.408], [10.367, 1.801, 11.461], [6.581, 5.103, 5.296], [7.075, 1.338, 7.606], [5.059, 8.904, 5.171], [7.426, 7.683, 5.335], [5.106, 8.576, 9.746], [0.634, 9.113, 9.984], [7.936, 1.027, 12.472], [8.87, 4.946, 11.34], [0.003, 4.905, 5.883], [1.467, 10.311, 6.633], [2.9, 5.617, 5.677], [6.392, 8.9, 7.476], [5.436, 4.038, 5.761], [3.303, 3.503, 11.679], [5.232, 5.349, 11.828], [8.164, 1.419, 9.975], [0.161, 3.307, 5.73], [8.515, 2.015, 5.557], [6.138, 7.869, 12.031], [1.459, 9.886, 12.368], [1.413, 5.562, 13.861], [2.627, 6.06, 11.572], [5.046, 7.696, 14.944], [8.794, 1.925, 11.451], [7.073, 1.446, 5.988], [10.377, 5.223, 7.482], [4.625, 1.343, 8.185], [3.629, 8.592, 5.841], [8.74, 5.188, 9.727], [6.535, 8.962, 5.837], [9.963, 1.967, 6.26], [4.356, 5.309, 8.101], [10.445, 5.102, 11.714], [9.2, 5.596, 5.162], [1.147, 6.026, 12.363], [3.008, 0.385, 10.249], [6.294, 6.369, 12.478], [9.057, 10.016, 8.465], [1.372, 5.433, 5.209], [4.016, 4.548, 5.09], [2.956, 5.472, 7.303], [5.168, 4.098, 7.377], [2.117, 0.875, 7.707], [8.332, 10.252, 16.046], [3.246, 7.139, 5.27], [9.157, 5.873, 8.335], [7.831, 5.861, 12.234], [4.282, 7.436, 23.91], [5.872, 3.86, 18.138], [0.785, 10.25, 23.865], [6.094, 10.442, 19.711], [9.153, 6.422, 18.475], [0.784, 3.63, 22.375], [4.285, 8.882, 22.388], [4.603, 6.961, 16.354], [6.036, 5.045, 21.893], [2.612, 5.175, 19.796], [0.428, 6.74, 16.69], [4.243, 6.378, 20.124], [4.284, 3.629, 22.377], [9.594, 3.803, 18.509], [3.047, 1.596, 14.26], [6.036, 10.295, 21.903], [0.783, 4.996, 23.85], [7.782, 10.249, 23.864], [7.786, 4.996, 23.85], [2.534, 5.044, 21.894], [7.716, 4.151, 20.129], [9.847, 9.317, 17.968], [2.457, 10.452, 19.688], [7.782, 2.192, 23.906], [0.637, 7.528, 12.157], [7.782, 7.436, 23.908], [4.235, 9.081, 20.215], [6.033, 6.292, 23.48], [9.515, 5.128, 16.802], [4.282, 2.19, 23.908], [0.784, 8.883, 22.39], [4.287, 2.324, 18.184], [0.917, 2.691, 18.324], [2.535, 2.515, 22.093], [9.534, 7.769, 22.098], [7.784, 8.883, 22.389], [9.533, 10.296, 21.908], [5.856, 5.114, 19.789], [6.033, 7.769, 22.097], [2.533, 10.296, 21.906], [9.533, 6.29, 23.48], [9.532, 1.048, 23.489], [2.534, 6.291, 23.48], [0.846, 6.387, 19.946], [9.702, 5.181, 19.917], [0.784, 2.192, 23.905], [9.528, 10.486, 19.807], [6.033, 1.044, 23.487], [0.766, 9.093, 20.187], [0.856, 7.718, 18.42], [2.632, 6.542, 18.197], [5.718, 9.236, 18.139], [4.211, 1.075, 19.75], [9.207, 9.258, 11.722], [2.39, 1.257, 17.922], [9.533, 2.517, 22.094], [4.288, 10.248, 23.862], [0.648, 3.881, 16.56], [4.285, 4.995, 23.85], [4.291, 3.827, 20.239], [0.877, 3.862, 20.192], [6.204, 1.392, 18.242], [4.386, 7.73, 18.582], [9.535, 5.044, 21.892], [6.032, 2.516, 22.094], [7.782, 3.631, 22.375], [2.534, 7.77, 22.098], [8.078, 3.534, 16.573], [7.729, 2.703, 18.436], [2.534, 1.046, 23.488], [7.81, 9.228, 20.152], [0.784, 7.436, 23.909], [3.75, 8.904, 11.75], [5.685, 2.581, 14.416], [9.595, 1.33, 17.82], [8.346, 3.464, 11.645], [2.002, 1.707, 12.025], [6.267, 4.644, 15.733], [0.531, 0.051, 15.887], [0.753, 1.161, 19.848], [2.697, 10.208, 15.784], [2.492, 9.054, 18.106], [8.06, 6.155, 15.918], [7.606, 8.112, 17.18], [7.109, 9.669, 10.907], [7.992, 1.287, 19.943], [6.197, 8.77, 15.242], [6.697, 0.422, 14.252], [2.331, 5.483, 15.898], [3.932, 3.749, 15.843], [6.176, 6.636, 18.547], [2.682, 3.78, 18.301]]}, "structure_after_r2SCAN": {"cell_angstrom": [10.5, 10.5, 29.0], "elements": "O Si Si O Si Si O O O O O O O O Si Si O Si O O Si O Si O O O O O O O O O Si Si Si Si O Si O O O O O O O O O Si Si Si O O Si O Si Si Si O O Si O Si O O O O O O O O Si O O O O Hf O Hf Hf O O Hf O O Hf O O O O O O O O O Hf O O O O Hf Hf O Hf Hf Hf O O Hf O Hf O O Hf Hf Hf O Hf O Hf Hf O Hf O O O O O O O O O O O O Hf O O Hf O O Hf Hf O O Pm O O O Pm Pm O O Pm O O Pm Pm O O Pm Pm O O O", "tags": "00111101010010011110101010000111100000111001111110000100010111100000100121211221211121122222111212121221122221222221121211111112212111122221121211111111111111111111", "positions_angstrom": [[3.792, 8.636, 7.477], [7.759, 6.128, 5.744], [8.512, 1.058, 8.432], [5.564, 6.184, 13.907], [10.295, 8.871, 8.63], [0.248, 8.956, 11.648], [2.529, 9.743, 5.548], [3.986, 5.012, 9.588], [0.84, 8.974, 7.351], [9.626, 7.402, 8.73], [9.82, 1.981, 7.88], [0.315, 0.647, 5.86], [5.312, 10.112, 12.392], [5.934, 2.507, 5.454], [5.158, 8.145, 8.218], [4.049, 2.09, 14.669], [3.584, 8.209, 13.967], [3.366, 0.721, 8.716], [4.294, 0.871, 15.779], [5.305, 6.587, 7.836], [9.501, -0.265, 16.371], [7.894, 6.068, 7.355], [3.681, 4.793, 11.14], [7.062, 10.428, 5.408], [10.229, 1.646, 11.49], [6.581, 5.103, 5.296], [7.075, 1.338, 7.606], [5.059, 8.904, 5.171], [7.426, 7.683, 5.335], [5.118, 8.659, 9.716], [0.618, 9.112, 10.02], [7.773, 0.901, 12.48], [8.808, 4.85, 11.286], [0.003, 4.905, 5.883], [1.467, 10.311, 6.633], [2.9, 5.617, 5.677], [6.392, 8.9, 7.476], [5.436, 4.038, 5.761], [3.042, 3.41, 11.519], [5.164, 5.029, 11.778], [8.083, 1.269, 9.984], [0.161, 3.307, 5.73], [8.515, 2.015, 5.557], [5.948, 7.639, 11.834], [1.455, 9.8, 12.444], [1.442, 5.412, 13.739], [2.6, 6.011, 11.486], [4.843, 7.482, 14.695], [8.656, 1.796, 11.472], [7.073, 1.446, 5.988], [10.377, 5.223, 7.482], [4.625, 1.343, 8.185], [3.629, 8.592, 5.841], [8.7, 5.126, 9.684], [6.535, 8.962, 5.837], [9.963, 1.967, 6.26], [4.356, 5.309, 8.101], [10.376, 5.056, 11.668], [9.2, 5.596, 5.162], [1.123, 5.945, 12.28], [3.001, 0.238, 10.188], [6.168, 6.163, 12.331], [9.076, 9.991, 8.437], [1.372, 5.433, 5.209], [4.016, 4.548, 5.09], [2.956, 5.472, 7.303], [5.168, 4.098, 7.377], [2.117, 0.875, 7.707], [8.08, 9.934, 15.734], [3.246, 7.139, 5.27], [9.157, 5.873, 8.335], [7.737, 5.748, 12.158], [4.088, 7.12, 23.458], [5.687, 3.588, 17.673], [0.591, 9.934, 23.413], [5.916, 10.177, 19.256], [8.915, 6.139, 18.047], [0.59, 3.314, 21.923], [4.091, 8.566, 21.936], [4.284, 6.703, 16.031], [5.842, 4.729, 21.442], [2.411, 4.889, 19.377], [0.254, 6.376, 16.32], [4.068, 6.071, 19.682], [4.089, 3.313, 21.925], [9.39, 3.525, 18.049], [2.806, 1.473, 13.852], [5.842, 9.979, 21.452], [0.589, 4.68, 23.398], [7.588, 9.933, 23.412], [7.592, 4.68, 23.398], [2.34, 4.728, 21.442], [7.519, 3.828, 19.692], [9.63, 8.996, 17.546], [2.283, 10.154, 19.191], [7.587, 1.876, 23.454], [0.637, 7.462, 12.157], [7.587, 7.12, 23.457], [4.011, 8.785, 19.773], [5.839, 5.976, 23.028], [9.31, 4.848, 16.352], [4.088, 1.874, 23.456], [0.59, 8.567, 21.938], [4.083, 2.022, 17.659], [0.719, 2.394, 17.871], [2.341, 2.199, 21.641], [9.34, 7.453, 21.646], [7.59, 8.567, 21.937], [9.339, 9.98, 21.456], [5.665, 4.81, 19.335], [5.839, 7.453, 21.645], [2.339, 9.98, 21.454], [9.339, 5.974, 23.028], [9.338, 0.732, 23.037], [2.339, 5.975, 23.028], [0.636, 6.081, 19.515], [9.494, 4.893, 19.463], [0.59, 1.876, 23.453], [9.339, 10.179, 19.366], [5.839, 0.728, 23.035], [0.574, 8.778, 19.748], [0.681, 7.438, 17.996], [2.432, 6.271, 17.824], [5.6, 8.924, 17.761], [4.025, 0.773, 19.255], [9.168, 9.149, 11.75], [2.217, 1.011, 17.432], [9.339, 2.201, 21.643], [4.094, 9.932, 23.41], [0.454, 3.553, 16.136], [4.091, 4.679, 23.398], [4.109, 3.521, 19.796], [0.664, 3.552, 19.757], [5.998, 1.118, 17.743], [4.217, 7.44, 18.147], [9.34, 4.728, 21.441], [5.838, 2.2, 21.642], [7.588, 3.315, 21.924], [2.34, 7.454, 21.646], [7.857, 3.218, 16.11], [7.534, 2.415, 17.97], [2.34, 0.73, 23.036], [7.638, 8.909, 19.731], [0.59, 7.12, 23.457], [3.734, 8.788, 11.591], [5.512, 2.419, 14.073], [9.395, 1.031, 17.404], [8.287, 3.366, 11.61], [1.864, 1.559, 11.729], [6.053, 4.368, 15.393], [0.274, -0.256, 15.452], [0.573, 0.839, 19.389], [2.385, 9.989, 15.058], [2.282, 8.788, 17.618], [7.82, 5.873, 15.561], [7.448, 7.802, 16.827], [7.071, 9.566, 11.002], [7.766, 0.964, 19.475], [6.012, 8.514, 15.032], [6.474, 0.247, 14.227], [2.171, 5.093, 15.744], [3.773, 3.376, 15.635], [6.001, 6.34, 18.103], [2.472, 3.523, 17.881]]}, "notes_on_the_results": {"known_limit": "Where our DFT code holds a lanthanide's 4f shell in the core, it uses pslibrary's PAW files with an added f projector. That projector was set by agreement with VASP, so a repeat in VASP isn't wholly independent. "}, "run_times": ["melt and quench of 2 cells with the learned potential PET-MAD, 64 runs (164 atoms): 2,072 to 5,028 s each on 4 vCPUs (AMD EPYC, Intel Xeon).", "r²SCAN relaxation in our DFT code, 128 runs (164 atoms): 156 to 1,005 s each on 16 vCPUs (AMD EPYC, Intel Xeon).", "HSE06 single point in our DFT code, 4 runs (164 atoms): 430 to 716 s each on 16 vCPUs (AMD EPYC, Intel Xeon)."]}